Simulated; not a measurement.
{"formula": "Ba4CaLa3Te8", "space_group": "R-3m", "property": "optical response and colour of a metal", "method": {"name": "r²SCAN+rVV10", "program": "dft", "known_error": "In our tests on 21 metals, its reflectance near 633 nm missed the measured one by 4 percentage points in the median, but by 19 to 28 in copper, TiN and AuAl₂, and in an earlier test by 38 in VN."}, "notes": ["The spectrum is that of independent particles, without local fields or spin–orbit coupling. The free electrons' damping isn't calculated, but taken as 0.1 eV. The transitions between bands are smeared by 0.1 eV, and their lifetimes, which would smooth peaks and dips, are left out.", "A reflectance is a flat surface's at normal incidence, and the colour is that of its mirror reflection in daylight. They and ε are means over polarisations. The film is free-standing and has that mean ε, and the sunlight is AM1.5G. The sphere is far smaller than the wavelength, and a value for a range is a mean over photon energy. The dip is the lowest clear local minimum from 390 to 750 nm, and its place is only rough.", "r²SCAN+rVV10 misplaces the f levels of La, so the transitions from or to them are unreliable.", "The lowest plasmon is taken as the first energy at which ε₁ rises through zero with an ε₂ under 2, or under 5 if that zero is sharp. The strongest peak of energy loss can lie far higher."], "structure": {"cell": {"a": 9.402, "c": 23.531}, "sites": [["Ba", "3a", 0, 0, 0], ["Ba", "9e", 0.5, 0, 0], ["Ca", "3b", 0, 0, 0.5], ["La", "9d", 0.5, 0, 0.5], ["Te", "6c", 0, 0, 0.2435], ["Te", "18h", 0.165, 0.835, 0.5758]], "relaxed_in": "r²SCAN+rVV10", "starting_structure": "a calculated one from the Alexandria database"}, "values": {"unscreened_plasma_energy_of_free_electrons_eV": 3.18, "polarisation_of_plasmon_and_onset": "none, as they are those of the mean ε", "lowest_plasmon_eV": 1.24, "interband_onset_eV": null, "width_of_clear_window_above_plasmon_eV": 0.0, "reflectance_percent": {"450 nm": 22, "550 nm": 14, "633 nm": 10, "650 nm": 10}, "permittivity_at_633_nm": {"ε1": 3.5, "ε2": 0.96}, "dip_in_reflectance": {"wavelength_nm": 720, "reflectance_percent": 8}, "interband_ε2": {"0.5 eV": 4.2, "0.75 eV": 1.4, "1 eV": 0.67, "1.25 eV": 1.1, "1.5 eV": 1.6, "2 eV": 0.78, "3 eV": 2.9, "5 eV": 7.3}, "colour_CIELAB": {"L*": 44, "a*": 0, "b*": -17, "C*": 17}, "sunlight_absorbed_by_an_opaque_piece_percent": 72, "daylight_through_a_10_nm_film_percent": 89, "width_of_hyperbolic_range_eV": 0.0, "absorption_of_a_small_sphere_in_water_um2_per_um3": {"400 to 700 nm": 3.3, "700 to 1350 nm": 20}, "mean_interband_ε2_from_800_to_2500_nm": 1.4}, "ground_state": {"method": "r²SCAN+rVV10", "program": "dft", "energy_above_hull_meV_per_atom": 31, "magnetic_order": "none"}, "notes_on_the_results": {"notes": ["With the transitions between bands, the lowest plasmon lies at 1.24 eV, where the mean ε₁ rises through zero and ε₂, with the free electrons' part, is 1.6. By axis, the lowest plasmons are: 1.22 eV across c and 1.29 eV along c.", "Up to 8 eV, the mean ε₂ of the transitions between bands has local peaks of 1.6 at 1.5 eV and 8.8 at 5.4 eV. It is already over 1 at 0.3 eV, the lowest energy that is looked at, so no onset is given. But it falls under 1 higher up. Counting only energies below 5 eV, it stays there longest from 1.83 eV, and that stretch ends at 2.75 eV. It is over 1 at the plasmon, so no clear window, in which it would stay under 1, opens there.", "Between 0.5 and 5 eV, a small sphere of it in water absorbs with its most prominent peak at 1.04 eV, where its cross-section for each volume is 70 μm² per μm³ and ε is −3.5 + 1.5i for the polarisation that absorbs most. The sphere's plasmon needs ε₁ near −3.5 and a small ε₂.", "From 6.01 eV to 6.42 eV, ε₁ is negative for one polarisation and positive for another, and that is the widest of several such stretches. But to count as hyperbolic it has to be larger in size than ε₂ in both, and no such range is 0.05 eV wide. Within that stretch it comes nearest at 6.28 eV, where ε is −0.61 + 6.9i across c and 0.73 + 8.0i along c."]}, "run_times": {"this_property": ["r²SCAN+rVV10 single point with independent-particle optics (16 atoms, 5×5×5 k-mesh, 326 bands, k·p interpolation between the k-points): 80 s on 16 vCPUs (Intel Xeon)."]}}